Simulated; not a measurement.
{"formula": "Zr2TiInO", "space_group": "P4/mmm", "property": "relaxed structure and formation energy", "method": {"name": "r²SCAN", "program": "dft", "known_error": "On compounds other than oxides and halides in our tests, it missed measured formation enthalpies by 0.06 eV per atom and volumes by 1.6% on average. Its competing phases and elements may have used any of our builds. Put on one zero, their energies agreed within 0.13 meV per atom in nine of ten, but about one magnetic run in fifty ended in another state."}, "notes": ["A learned potential took the relaxation's first steps, and DFT finished it. No distortion of lower symmetry was looked for, except any that an order of spins or orbitals brings, so the crystal may be unstable against one.", "The hull is built from a list of measured and predicted phases of these elements, in the same method. Most of those were relaxed by a learned potential and then loosely by DFT, which in a few left the potential's cell as it was.", "In our tests the cohesive energies of 22 transition metals missed by 0.4 eV per atom on average, and a compound carries its elements' errors in proportion.", "The states at the Fermi level are averaged over about 0.1 eV.", "Our list of phases has no other structure of this formula, so none was compared."], "caution": "Some of these results are doubtful; see the notes after them.", "values": {"formation_energy_eV_per_atom": -1.29, "energy_above_hull_meV_per_atom": 88, "cohesive_energy_eV_per_atom": 5.55, "band_gap_eV": 0.0, "states_at_fermi_level_per_eV_per_atom": 0.57, "unenhanced_sommerfeld_coefficient_mJ_per_K2_per_mol_of_atoms": 1.33, "density_g_per_cm3": 7.03, "volume_Å3_per_atom": 17.07, "magnetic_order": "ferromagnetic", "kind_of_order_is_decided_in_this_method": true, "net_moment_μB_per_formula_unit": 1.04, "dimensions_of_bonding": 3, "is_polar": false, "nearest_neighbours_Å": {"Ti–O": 2.0, "Zr–O": 2.31, "Zr–In": 3.06}, "neighbours": {"Zr": "2 O at 2.31 Å (180° apart), 4 Ti at 3.06 Å, 4 In at 3.06 Å and 4 Zr at 3.27 Å", "Ti": "2 O at 2.00 Å (180° apart), 8 Zr at 3.06 Å and 4 In at 3.27 Å", "In": "8 Zr at 3.06 Å and 4 Ti at 3.27 Å [cuboctahedron]", "O": "2 Ti at 2.00 Å (180° apart) and 4 Zr at 2.31 Å [OTi₂Zr₄ octahedron]"}, "lowest_mixture_of_other_formulas": [{"formula": "ZrIn", "space_group": "P4/mmm", "share_of_atoms": 0.4, "formation_energy_eV_per_atom": -0.434, "structure_is_from": "the Materials Project"}, {"formula": "ZrTi2O", "space_group": "Cmmm", "share_of_atoms": 0.4, "formation_energy_eV_per_atom": -1.557, "structure_is_from": "the Materials Project"}, {"formula": "ZrO", "space_group": "P-62m", "share_of_atoms": 0.2, "formation_energy_eV_per_atom": -2.905, "structure_is_by_analogy": true}], "energy_above_that_mixture_meV_per_atom": 88}, "structure": {"cell": {"a": 4.618, "c": 4.001}, "sites": [["Zr", "2e", 0, 0.5, 0.5], ["Ti", "1a", 0, 0, 0], ["In", "1c", 0.5, 0.5, 0], ["O", "1b", 0, 0, 0.5]], "relaxed_in": "r²SCAN", "before_relaxation": {"source": "a calculated one from the Alexandria database", "space_group": "P4/mmm", "cell": {"a": 4.633, "c": 4.038}, "sites": [["Zr", "2e", 0, 0.5, 0.5], ["Ti", "1a", 0, 0, 0], ["In", "1c", 0.5, 0.5, 0], ["O", "1b", 0, 0, 0.5]]}}, "notes_on_the_results": {"notes": ["The formation energy is relative to ω-Zr (lower in r²SCAN than its usual form), ω-Ti (lower in r²SCAN than its usual form), tetragonal In and O₂ molecules.", "DFT often gives a metal weak moments that the real one lacks, so this one's may not be real."]}, "run_times": {"relaxation_and_ground_state": ["The learned potential PET-MAD, first guess at the structure, which DFT may not use (5 atoms): 14 s on 4 vCPUs (AMD EPYC).", "r²SCAN single point, 11 runs: from 7 s (5 atoms, 360 k-points, light settings) to 29 s (10 atoms, 180 k-points, spin-polarised, light settings) on 4 vCPUs (Intel Xeon), summing to 2.6 min.", "r²SCAN single point (20 atoms, 90 k-points, spin-polarised, light settings): 26 s on 16 vCPUs (Intel Xeon).", "r²SCAN relaxation, 2 runs (5 atoms, 5 steps): 15 s (1,008 k-points) and 17 s (432 k-points, spin-polarised) on 4 vCPUs (Intel Xeon).", "r²SCAN single point with band energies (5 atoms, 1,008 k-points, bands at 249 k-points, spin-polarised): 9 s on 16 vCPUs (Intel Xeon).", "Together these used 23 vCPU-minutes."]}}